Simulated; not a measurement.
{"property": "hyperfine couplings of a paramagnetic defect, as ESR and ENDOR would see them", "host": "α-quartz SiO₂", "formula": "SiO2", "defect": "Ge on a site of Si", "symbol": "Ge_Si", "charge": -1, "spin_S": "1/2", "method": "Every coupling is calculated by DFT, and not measured, in the plane-wave PAW program VASP 6.6.1 (a patched build), with the tensors as in Szász, Hornos, Marsman and Gali (Phys. Rev. B 88, 075202). Each is under its method's name: the screened hybrid HSE06; DD-PBE0, an unscreened hybrid with a share of 1/ε∞ = 0.417 of exact exchange (with ε∞ from r²SCAN in our DFT code); the meta-GGA r²SCAN; or the GGA PBEsol. With less exact exchange a trapped carrier tends to spread further. The cell has 144 sites, on r²SCAN's lattice from our DFT code, with the Γ point alone, a cutoff of 400 eV and the PAW files Ge_d_GW, O and Si_GW. The starting structure and the spin came from an earlier search over sites, shapes and spins, in r²SCAN and HSE06 in our DFT code. HSE06 relaxed it at that spin, aiming at forces under 0.05 eV/Å. Each method was then made self-consistent at that one structure and spin, from HSE06's orbitals. The contact term includes VASP's perturbative term for the core's polarisation at O, which VASP finds with a GGA's potential in every method. It leaves out the frozen core's polarisation at Ge and Si. The calculation is scalar-relativistic, with no spin–orbit coupling, and so has no g shift and no orbital term. It has no vibrations either. Nuclear spins, moments and abundances are from EasySpin's table, after Stone (IAEA INDC(NDS)-0658 and 0650).", "lab_check": "For nuclei other than transition-metal guests' own, the method passed its check against 73 measured couplings of 45 centres: HSE06's median error in a coupling's size was 7%, with 65 within 30%. DD-PBE0's was 7%, r²SCAN's 10% and PBEsol's 19%. HSE06's median error in 16 measured quadrupole couplings' sizes was 8%, and 58 of 71 centres had the point group of their source's model. Signs weren't checked, and many of the measured values were read from abstracts or from others' tables. Another 8 measured centres have no finished calculation. This centre was among the measured ones, and HSE06's error in size was -4% for the coupling of Ge that it puts at 766 MHz.", "known_error": "In tests in HSE06 on a few centres, the largest coupling of the atom with the most spin changed by up to 7% in a cell twice as large (5 centres, in SiC, AlN, Si₃N₄ and HfO₂), by up to 3% with a higher cutoff and finer grids (9 centres), and by under 1% when relaxed further (10). In the first two of those tests, weaker couplings changed by up to 11% and 6%. All of those were at the Γ point. For five more centres in smaller cells of InGaZnO₄, In₂O₃ and ZnO, three of them at a mean-value point, the higher cutoff and finer grids changed none by over 4%. In narrower gaps the spin reaches further, and the errors are larger: for Se⁺ in Si, in PBEsol, 512 sites on a mesh changed the nearest Si's coupling by about 20%, and a weaker one by over a factor of two. Each PAW file was tested on a few small radicals or free ions, against all-electron X2C in PySCF in the same functional, with the coupling's operator by our own code. Each isotope below has VASP's error in a for the worst test with s-like spin, and for the worst with pure p or d spin, whose a comes from polarisation alone, where there was such a test. Those errors are percentages of the all-electron HSE06 value, and a positive one lies on the side away from zero. With p or d spin, much of r²SCAN's and PBEsol's difference from HSE06 in a is this error in the core's treatment, so b and the atoms' spins compare the functionals more fairly. The field gradients weren't tested in that way. Quadrupole couplings of B, Zn, Ga, Ge and In may be somewhat off. Searching 61 defects again, with three times the random moves, found a lower state at 7 of their 183 stable charges (4%).", "definitions": "Couplings are for H = S·A·I, with the state's whole spin S, and include the sign of the isotope's magnetic moment. The isotropic part a is the contact term. The axial part b is half of the dipolar principal value of largest size, so an axial tensor has a + 2b along its axis and a − b across it. At g = 2, 28.0 MHz splits a line by 1 mT. Vzz is the electric field gradient's principal value of largest size, and η is |Vxx − Vyy|/|Vzz|. In the methods other than HSE06, b and Vzz are from the principal values whose axes lie nearest to HSE06's. An atom's spin is the net spin, in electrons, of all the space that is nearer to it than to any other atom, so a vacancy's is shared among its neighbours. The parts by angular momentum are those within its PAW sphere, which misses much of a diffuse orbital and can take in some of a neighbour's. Places are in Å from the defect's middle. They and the axes are in the Cartesian frame of the primitive cell below. A small v is a vacancy.", "notes": ["The search met a lower state, at this charge or another, in which the host had rearranged further or another defect had formed. That state wasn't taken as a start."], "structure_in_HSE06": {"in_words": "One Ge lies on a 4-fold site of Si, with 4 O at 1.80 to 1.92 Å.", "atoms_as_element_x_y_z_spin": ["Ge 0.00 0.00 0.00 0.45", "O 1.71 0.11 0.55 0.03", "O 0.14 -1.34 -1.21 0.02", "O 0.10 1.45 -1.19 0.19", "O -0.77 -1.04 1.41 0.20"]}, "spin_on_all_atoms_by_element": {"HSE06": {"Ge": 0.45, "O": 0.53, "Si": 0.02}, "DD-PBE0": {"Ge": 0.47, "O": 0.52, "Si": 0.01}, "r²SCAN": {"Ge": 0.45, "O": 0.54, "Si": 0.02}, "PBEsol": {"Ge": 0.41, "O": 0.55, "Si": 0.03}}, "isotopes": {"⁷³Ge": {"I": "9/2", "γ/2π_MHz/T": -1.49, "Q_barn": -0.19, "natural_abundance_percent": 7.73, "tests_on_radicals": {"with s-like spin": {"all_electron_a_in_HSE06_MHz": -209, "VASP's_error_percent": {"HSE06": -3, "r²SCAN": -4, "PBEsol": 0}}, "with pure p spin": {"all_electron_a_in_HSE06_MHz": -60.2, "VASP's_error_percent": {"HSE06": -12, "r²SCAN": -18, "PBEsol": 1}}, "VASP's_error_in_b_in_HSE06_percent": -1}}, "¹⁷O": {"I": "5/2", "γ/2π_MHz/T": -5.774, "Q_barn": -0.0256, "natural_abundance_percent": 0.038, "tests_on_radicals": {"with s-like spin": {"all_electron_a_in_HSE06_MHz": -275, "VASP's_error_percent": {"HSE06": 3, "r²SCAN": 15, "PBEsol": 6}}, "with pure p spin": {"all_electron_a_in_HSE06_MHz": -58.8, "VASP's_error_percent": {"HSE06": 5, "r²SCAN": 69, "PBEsol": 19}}, "VASP's_error_in_b_in_HSE06_percent": 2}}, "²⁹Si": {"I": "1/2", "γ/2π_MHz/T": -8.465, "natural_abundance_percent": 4.6832, "tests_on_radicals": {"with s-like spin": {"all_electron_a_in_HSE06_MHz": -416, "VASP's_error_percent": {"HSE06": 1, "r²SCAN": -5, "PBEsol": 2}}, "with pure p spin": {"all_electron_a_in_HSE06_MHz": -145, "VASP's_error_percent": {"HSE06": 3, "r²SCAN": -15, "PBEsol": 8}}, "VASP's_error_in_b_in_HSE06_percent": -1}}}, "about_the_shells": "No symmetry was imposed on the runs. The approximate point group has those of the crystal's operations that keep the nearby atoms within 0.07 Å (0.2 Å in a flexible network, if its bonds match), and the main spins and their couplings within 15%, in HSE06 or on a mesh if one was run. Spins and tensors are averaged over it, since the supercell and its k-point often have less symmetry than the defect. Where they split like nuclei by more than that, the group found is too low. A shell is the nuclei of one element that lie about as far from the defect's middle and whose principal values match within about 5% of the largest, by symmetry or by chance. Its values are their mean, and its place, neighbours and axis are those of one of them. Only the defect's own atoms, those with the most spin and the most strongly coupled are given, and none that lies nearly as close to the defect's image in the next cell. The values are for one frozen structure, whose spin can be gathered on fewer atoms than ESR finds. A real centre that hops or tunnels between like distortions shows their average, and one on another of the host's sites may differ.", "approximate_point_group": "C1", "shells": [{"nucleus": "⁷³Ge", "count": 1, "role": "the defect's own and the one with the most spin in HSE06", "place_Å": "0.00 0.00 0.00", "neighbours": "4 O at 1.80 to 1.92 Å", "spin_on_each_atom": {"HSE06": 0.455, "DD-PBE0": 0.47, "r²SCAN": 0.446, "PBEsol": 0.414}, "spin_in_its_sphere_in_HSE06": {"s": 0.208, "p": 0.093, "d": 0.014}, "isotropic_a_MHz": {"HSE06": -766, "DD-PBE0": -781, "r²SCAN": -753, "PBEsol": -724}, "axial_b_MHz": {"HSE06": -12.2, "DD-PBE0": -13.6, "r²SCAN": -11.9, "PBEsol": -9.74}, "principal_values_in_HSE06_MHz": [-790, -756, -752], "axis_of_b_in_HSE06": "0.82 -0.50 -0.28", "quadrupole_coupling_eQVzz/h_MHz": {"HSE06": 35.0, "DD-PBE0": 39.4, "r²SCAN": 34.5, "PBEsol": 26.7}, "η_in_HSE06": 0.89}, {"nucleus": "¹⁷O", "count": 2, "place_Å": "0.10 1.45 -1.19", "from_the_nearest_atom_with_the_most_spin_Å": 1.88, "neighbours": "1 Si at 1.59 Å and 1 Ge at 1.88 Å", "spin_on_each_atom": {"HSE06": 0.192, "DD-PBE0": 0.192, "r²SCAN": 0.194, "PBEsol": 0.191}, "spin_in_its_sphere_in_HSE06": {"s": 0.016, "p": 0.151}, "isotropic_a_MHz": {"HSE06": -136, "DD-PBE0": -143, "r²SCAN": -143, "PBEsol": -127}, "core's_part_of_a_in_HSE06_MHz": 24.6, "axial_b_MHz": {"HSE06": -31.5, "DD-PBE0": -31.9, "r²SCAN": -32.0, "PBEsol": -29.9}, "principal_values_in_HSE06_MHz": [-199, -105, -104], "axis_of_b_in_HSE06": "-0.42 -0.54 0.72", "quadrupole_coupling_eQVzz/h_MHz": {"HSE06": -3.92, "DD-PBE0": -3.99, "r²SCAN": -3.72, "PBEsol": -3.79}, "η_in_HSE06": 0.95}, {"nucleus": "¹⁷O", "count": 1, "place_Å": "0.14 -1.34 -1.21", "from_the_nearest_atom_with_the_most_spin_Å": 1.81, "neighbours": "1 Si at 1.58 Å and 1 Ge at 1.81 Å", "spin_on_each_atom": {"HSE06": 0.025, "DD-PBE0": 0.023, "r²SCAN": 0.024, "PBEsol": 0.028}, "spin_in_its_sphere_in_HSE06": {"s": 0.006, "p": 0.014}, "isotropic_a_MHz": {"HSE06": -59.4, "DD-PBE0": -55.4, "r²SCAN": -60.0, "PBEsol": -67.5}, "core's_part_of_a_in_HSE06_MHz": 1.16, "axial_b_MHz": {"HSE06": -3.32, "DD-PBE0": -3.2, "r²SCAN": -3.33, "PBEsol": -3.47}, "principal_values_in_HSE06_MHz": [-66.0, -56.1, -56.1], "axis_of_b_in_HSE06": "-0.40 0.71 0.58", "quadrupole_coupling_eQVzz/h_MHz": {"HSE06": -6.1, "DD-PBE0": -6.17, "r²SCAN": -5.85, "PBEsol": -5.88}, "η_in_HSE06": 0.3}, {"nucleus": "¹⁷O", "count": 1, "place_Å": "1.71 0.11 0.55", "from_the_nearest_atom_with_the_most_spin_Å": 1.8, "neighbours": "1 Si at 1.59 Å and 1 Ge at 1.80 Å", "spin_on_each_atom": {"HSE06": 0.029, "DD-PBE0": 0.027, "r²SCAN": 0.029, "PBEsol": 0.034}, "spin_in_its_sphere_in_HSE06": {"s": 0.005, "p": 0.02}, "isotropic_a_MHz": {"HSE06": -42.2, "DD-PBE0": -39.4, "r²SCAN": -42.9, "PBEsol": -47.8}, "core's_part_of_a_in_HSE06_MHz": 2.7, "axial_b_MHz": {"HSE06": -4.69, "DD-PBE0": -4.51, "r²SCAN": -4.7, "PBEsol": -4.88}, "principal_values_in_HSE06_MHz": [-51.6, -37.6, -37.3], "axis_of_b_in_HSE06": "0.97 -0.21 -0.08", "quadrupole_coupling_eQVzz/h_MHz": {"HSE06": -5.79, "DD-PBE0": -5.86, "r²SCAN": -5.55, "PBEsol": -5.57}, "η_in_HSE06": 0.28}, {"nucleus": "²⁹Si", "count": 1, "place_Å": "1.12 -2.44 -1.79", "from_the_nearest_atom_with_the_most_spin_Å": 3.22, "neighbours": "4 O at 1.58 to 1.63 Å", "spin_on_each_atom": {"HSE06": 0.005, "DD-PBE0": 0.004, "r²SCAN": 0.005, "PBEsol": 0.006}, "spin_in_its_sphere_in_HSE06": {"s": 0.003, "p": 0.003}, "isotropic_a_MHz": {"HSE06": -26.4, "DD-PBE0": -23.1, "r²SCAN": -27.3, "PBEsol": -33.2}, "axial_b_MHz": {"HSE06": -1.24, "DD-PBE0": -1.2, "r²SCAN": -1.21, "PBEsol": -1.28}, "principal_values_in_HSE06_MHz": [-28.9, -25.2, -25.2], "axis_of_b_in_HSE06": "-0.64 0.70 0.32"}, {"nucleus": "¹⁷O", "count": 1, "place_Å": "-3.22 -0.07 0.67", "from_the_nearest_atom_with_the_most_spin_Å": 3.29, "neighbours": "2 Si at 1.60 to 1.63 Å", "spin_on_each_atom": {"HSE06": 0.024, "DD-PBE0": 0.025, "r²SCAN": 0.024, "PBEsol": 0.024}, "spin_in_its_sphere_in_HSE06": {"s": 0.002, "p": 0.004}, "isotropic_a_MHz": {"HSE06": -14.3, "DD-PBE0": -13.8, "r²SCAN": -15.8, "PBEsol": -16.3}, "core's_part_of_a_in_HSE06_MHz": 0.41, "axial_b_MHz": {"HSE06": -1.14, "DD-PBE0": -1.2, "r²SCAN": -1.29, "PBEsol": -0.98}, "principal_values_in_HSE06_MHz": [-16.5, -13.2, -13.1], "axis_of_b_in_HSE06": "0.88 0.27 -0.40", "quadrupole_coupling_eQVzz/h_MHz": {"HSE06": -5.67, "DD-PBE0": -5.77, "r²SCAN": -5.44, "PBEsol": -5.39}, "η_in_HSE06": 0.15}, {"nucleus": "¹⁷O", "count": 1, "place_Å": "-0.37 2.41 2.42", "from_the_nearest_atom_with_the_most_spin_Å": 3.43, "neighbours": "2 Si at 1.61 Å", "spin_on_each_atom": {"HSE06": 0.02, "DD-PBE0": 0.021, "r²SCAN": 0.02, "PBEsol": 0.02}, "spin_in_its_sphere_in_HSE06": {"s": 0.001, "p": 0.003}, "isotropic_a_MHz": {"HSE06": -9.9, "DD-PBE0": -9.5, "r²SCAN": -11.9, "PBEsol": -11.6}, "core's_part_of_a_in_HSE06_MHz": 0.42, "axial_b_MHz": {"HSE06": -0.96, "DD-PBE0": -0.99, "r²SCAN": -1.1, "PBEsol": -0.83}, "principal_values_in_HSE06_MHz": [-11.8, -8.95, -8.93], "axis_of_b_in_HSE06": "0.09 0.64 0.76", "quadrupole_coupling_eQVzz/h_MHz": {"HSE06": -5.49, "DD-PBE0": -5.58, "r²SCAN": -5.26, "PBEsol": -5.21}, "η_in_HSE06": 0.18}, {"nucleus": "²⁹Si", "count": 1, "place_Å": "-2.23 -0.59 1.86", "from_the_nearest_atom_with_the_most_spin_Å": 2.97, "neighbours": "4 O at 1.60 to 1.64 Å", "spin_on_each_atom": {"HSE06": 0.003, "DD-PBE0": 0.002, "r²SCAN": 0.003, "PBEsol": 0.006}, "spin_in_its_sphere_in_HSE06": {"s": -0.001, "p": -0.002}, "isotropic_a_MHz": {"HSE06": 10.8, "DD-PBE0": 13.3, "r²SCAN": 10.3, "PBEsol": 6.84}, "axial_b_MHz": {"HSE06": -0.54, "DD-PBE0": -0.5, "r²SCAN": -0.55, "PBEsol": -0.57}, "principal_values_in_HSE06_MHz": [11.7, 11.0, 9.72], "axis_of_b_in_HSE06": "0.73 -0.63 0.27"}], "agreement_between_methods": {"about": "Each is against HSE06. The overlap is 1 − Σ|s − s′|/Σ(|s| + |s′|) over all atoms, and is 1 where their spins are the same. The counts and the mean are over the shells above that have a principal value of 5 MHz or more in HSE06, and the mean is of the changes' sizes, in the principal value whose axis lies nearest to that of HSE06's largest.", "DD-PBE0": {"overlap_of_the_atoms'_spins": 0.98, "shells_with_the_same_sign_of_a": "8 of 8", "same_strongest_shell": true, "mean_change_in_the_largest_principal_value_percent": 7}, "r²SCAN": {"overlap_of_the_atoms'_spins": 0.99, "shells_with_the_same_sign_of_a": "8 of 8", "same_strongest_shell": true, "mean_change_in_the_largest_principal_value_percent": 6}, "PBEsol": {"overlap_of_the_atoms'_spins": 0.96, "shells_with_the_same_sign_of_a": "8 of 8", "same_strongest_shell": true, "mean_change_in_the_largest_principal_value_percent": 14}}, "host_crystal": {"space_group": "P3_221", "primitive_cell_Å": ["4.9192 0.0000 0.0000", "-2.4596 4.2602 0.0000", "0.0000 0.0000 5.4160"], "supercell_matrix": [[-2, 1, 0], [-2, -3, 0], [2, 1, 2]], "nearest_image_Å": 13}, "run_times": ["a rough start in PBEsol or PBEsol+U, an HSE06 relaxation, and the couplings in HSE06 and then in the three other methods, in VASP (144 atoms): 3,754 s on 16 vCPUs (Intel Xeon)."]}